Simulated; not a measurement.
{"formula": "Y2OS2", "space_group": "P2_1/c", "property": "point defect", "of": {"defect": "interstitial Y"}, "method": {"name": "HSE06 supercell at one k-point, with the atoms held where r²SCAN left them after a search in PBEsol, and corrected for its size", "program": "VASP 6.6.1, with our DFT code for the band gap and the permittivities, and pydefect 0.10.1 for the correction"}, "notes": ["Charges from +3 to −1 were calculated, in a supercell of 60 atoms whose images lie 9.7 Å apart. There, at one mean-value k-point, away from Γ, VASP relaxed 16 defect structures with PBEsol, and then, with r²SCAN, the best at each charge that the defect held. A relaxation stops, often at its first step in the second functional, once it is predicted to gain under 4 meV more in the first or 8 meV in the second, and that gain is counted. One that runs out of steps may have up to 50 meV left. The size correction (after Kumagai and Oba) uses a static permittivity of 15.8 to 17.3 by axis.", "Each charge's spin was chosen at a k-point that splits degenerate levels, and in PBEsol unless another came close there, so a higher one may be the true one. Only its likeliest places were calculated, so a lower one may have been missed. Only the nearest neighbours are listed, so longer bonds may be left out.", "The remaining notes are on the crystal's structure and ground state.", "The gap in r²SCAN is typically 20 to 30% too narrow, by our tests."], "caution": "Some of these results are doubtful; see the notes after them.", "structure": {"cell": {"a": 8.282, "b": 6.89, "c": 6.866, "beta": 99.48}, "sites": [["Y", "4e", 0.0757, 0.1444, 0.3217], ["Y", "4e", 0.3612, 0.5541, 0.2497], ["O", "4e", 0.1166, 0.0872, 0.6494], ["S", "4e", 0.1801, 0.6335, 0.5758], ["S", "4e", 0.4241, 0.2234, 0.4694]], "relaxed_in": "r²SCAN", "starting_structure": "a measured one from the Crystallography Open Database"}, "values": {"host_band_gap_eV": 3.58, "stable_charges": [3, 2, 1, 0, -1], "transition_levels": [{"charges": "+3/+2", "above_valence_band_eV": 1.74, "below_conduction_band_eV": 1.84}, {"charges": "+2/+1", "above_valence_band_eV": 2.6, "below_conduction_band_eV": 0.99}, {"charges": "+1/0", "above_valence_band_eV": 2.97, "below_conduction_band_eV": 0.61}, {"charges": "0/-1", "above_valence_band_eV": 3.45, "below_conduction_band_eV": 0.13}]}, "ground_state": {"method": "r²SCAN", "program": "our DFT code", "energy_above_hull_meV_per_atom": 11, "magnetic_order": "none"}, "notes_on_the_results": {"notes": ["VASP then ran HSE06 on five of the defect's structures and on the perfect cell, with the atoms held. Those are the states that were stable in r²SCAN or might become so, and the hybrid hasn't tested any other charge. The valence-band top is the perfect cell's highest level, moved by r²SCAN's step from its k-point to the true top, and the gap of 3.6 eV is HSE06's by our DFT code.", "As the Fermi level rises through the gap, the defect's charge goes from +3 to +2, then +1, then 0, then −1. (+3/+2) lies 1.74 eV above the valence-band top and 1.84 eV below the conduction-band bottom. (+2/+1) lies 2.60 eV above the valence-band top and 0.99 eV below the conduction-band bottom. (+1/0) lies 2.97 eV above the valence-band top and 0.61 eV below the conduction-band bottom. (0/−1) lies 3.45 eV above the valence-band top and 0.13 eV below the conduction-band bottom.", "Counting from the valence-band top, the study from r²SCAN's energies, in the same gap, has (+3/+2) at 1.77 eV; (+2/+1) at 2.59 eV; (+1/0) at 2.95 eV; (0/−1) at 3.39 eV. Not all of that study's levels are settled.", "At a charge of +3, it has 1 O at 2.25 Å and 4 S at 2.51 to 2.64 Å, and one Y atom has moved 0.8 Å away from it. At a charge of +2, with one unpaired electron and 79% of the atoms' spin on two Y, it has 5 S at 2.48 to 2.80 Å and 1 Y at 2.82 Å, and one Y atom has moved 0.9 Å away from it. At a charge of +1, it has 5 S at 2.49 to 2.86 Å and 1 Y at 2.84 Å, and one Y atom has moved 0.9 Å away from it. At a charge of 0, with three unpaired electrons and 52% of the atoms' spin on two Y, it has 5 S at 2.53 to 2.78 Å and 1 Y at 2.83 Å, and one Y atom has moved 0.9 Å away from it. At a charge of −1, it has 5 S at 2.58 to 3.13 Å and 2 Y at 2.98 to 3.10 Å, and one S atom has moved 1.0 Å away from it.", "In r²SCAN another spin lay about as low at a charge of +1 and 0. The hybrid wasn't run with that spin, so such a charge may be more stable than it seems here.", "HSE06 often makes so wide a gap too narrow, by a few tenths of an eV or, in the widest, by over 2 eV, so levels may lie further from one edge or both than is given, and one just inside the true gap may be missed."], "on_the_method": {"known_error": "This sort of defect wasn't checked systematically, but donors' levels deeper than 0.1 eV were 0.3 eV from measured ones on average, and anion vacancies' 0.5 eV."}}, "run_times": {"this_property": ["Our DFT code, r²SCAN single point (20 atoms, 24 k-points): 11 s on 4 vCPUs (AMD EPYC).", "Our DFT code, HSE06 single point with band energies (20 atoms, 24 k-points, bands at 1 k-point): 1.8 min on 16 vCPUs (AMD EPYC).", "Our DFT code, r²SCAN single point with band energies (20 atoms, 54 k-points, bands at 4 k-points): 18 s on 4 vCPUs (AMD EPYC).", "Our DFT code, r²SCAN DFPT Γ-point phonons, permittivity and Born charges with their ground state (20 atoms, 24 k-points, further k-points of its own for the field's response): 55 s on 16 vCPUs (AMD EPYC).", "pydefect, finite-size charge corrections, 22 runs: 2 to 3 s each on 4 vCPUs (AMD EPYC), summing to 57 s.", "Its runs, timed or not, include those on the perfect crystal, and the semilocal search for the defect's structures."]}}